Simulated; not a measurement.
{"formula": "MgCN2", "space_group": "P6_3/mmc", "property": "point defect", "of": {"defect": "Sc on Mg's site"}, "method": {"name": "DD-RSH-CAM supercell at one k-point, with the atoms held where r²SCAN left them after a search in PBEsol, and corrected for its size", "program": "VASP 6.6.1, with our DFT code for the band gap and the permittivities, and pydefect 0.10.1 for the correction", "known_error": "Seventeen donors' levels were 0.19 eV from measured ones on average, but the six deeper than 0.1 eV were 0.4 off and the worst 1.7."}, "notes": ["Charges from +1 to −1 were calculated, in a supercell of 72 atoms whose images lie 9.8 Å apart. There, at one mean-value k-point, away from Γ, VASP relaxed eleven defect structures with PBEsol, and then, with r²SCAN, the best at each charge that the defect held. A relaxation stops, often at its first step in the second functional, once it is predicted to gain under 4 meV more in the first or 8 meV in the second, and that gain is counted. One that runs out of steps may have up to 50 meV left. The size correction (after Kumagai and Oba) uses a static permittivity of 6.0 to 12.1 by axis.", "VASP then ran DD-RSH-CAM on three of the defect's structures and on the perfect cell, with the atoms held. Those are the states that were stable in r²SCAN or might become so, with any other spin that lay lowest in PBEsol but that neither of the two could hold, and the hybrid hasn't tested any other charge. The valence-band top is the perfect cell's highest level, moved by r²SCAN's step from its k-point to the true top, and the gap of 6.6 eV is DD-RSH-CAM's by our DFT code. DD-RSH-CAM's share of exact exchange falls from 100% at short range to 31% at long range, which is the inverse of the crystal's electronic permittivity, and is half way between at 0.3 Å.", "Where Sc has a partly filled d or f shell, its levels are less sure, since its structures and spins come from semilocal functionals, and a hybrid too can misplace such a shell.", "Only the nearest neighbours are listed, so longer bonds may be left out.", "The remaining notes are on the crystal's structure and ground state.", "The gap in r²SCAN is typically 20 to 30% too narrow, by our tests."], "caution": "Some of these results are doubtful; see the notes after them.", "structure": {"cell": {"a": 3.263, "c": 9.421}, "sites": [["Mg", "2a", 0, 0, 0], ["C", "2c", "1/3", "2/3", 0.25], ["N", "4f", "1/3", "2/3", 0.1202]], "relaxed_in": "r²SCAN", "starting_structure": "a calculated one from the Alexandria database"}, "values": {"host_band_gap_eV": 6.61, "stable_charges": [1, -1], "further_charges_may_be_stable": true, "transition_levels": [{"charges": "+1/-1", "above_valence_band_eV": 5.02, "below_conduction_band_eV": 1.59}]}, "ground_state": {"method": "r²SCAN", "program": "our DFT code", "energy_above_hull_meV_per_atom": 0, "magnetic_order": "none"}, "notes_on_the_results": {"notes": ["As the Fermi level rises through the gap, the defect's charge goes from +1 to −1. (+1/−1) lies 5.02 eV above the valence-band top and 1.59 eV below the conduction-band bottom. It takes more than one electron at once, but there the charge 0 lies 0.08 eV higher, so near that a negative U isn't shown.", "Counting from the valence-band top, the study from r²SCAN's energies, in HSE06's gap of 5.0 eV, has (+1/−1) at 3.78 eV. That puts (+1/−1) 1.19 eV below HSE06's conduction-band bottom.", "At a charge of +1, it has 6 N at 2.20 Å, where Mg had 6 N at 2.20 Å. At a charge of −1, it has 6 N at 2.13 to 2.44 Å and 2 C at 2.44 Å, where Mg had 6 N at 2.20 Å, and lies 0.4 Å off the site.", "At a charge of −1, DD-RSH-CAM leaves a force of 1.0 eV/Å, net of any in the perfect cell, on an atom, so that state might gain up to some tenths of an eV by relaxing.", "Another form of this crystal is 1 meV per atom lower, so this one may be unstable to a distortion that this supercell can't hold."]}, "run_times": {"this_property": ["Our DFT code, r²SCAN DFPT permittivity and Born charges with their ground state (8 atoms, 147 k-points, further k-points of its own for the field's response): 14 s on 4 vCPUs (AMD EPYC).", "Our DFT code, RPA@r²SCAN dielectric matrix at one q-point with its ground state (8 atoms, 9 k-points, 780 empty bands, 150 eV screening cutoff): 7 s on 4 vCPUs (AMD EPYC).", "Our DFT code, DD-RSH-CAM single point (8 atoms, 72 k-points): 10 s on 16 vCPUs (AMD EPYC).", "Our DFT code, r²SCAN single point (8 atoms, 147 k-points): 5 s on 4 vCPUs (AMD EPYC).", "Our DFT code, HSE06 single point (8 atoms, 72 k-points): 5 s on 16 vCPUs (Intel Xeon).", "Our DFT code, r²SCAN single point with band energies (8 atoms, 243 k-points, bands at 4 k-points): 3 s on 4 vCPUs (AMD EPYC).", "Our DFT code, r²SCAN DFPT Γ-point phonons, permittivity and Born charges with their ground state (8 atoms, 147 k-points, further k-points of its own for the field's response): 25 s on 4 vCPUs (AMD EPYC).", "pydefect, finite-size charge corrections, 12 runs: 2 to 5 s each on 4 vCPUs (AMD EPYC), summing to 34 s.", "Its runs, timed or not, include those on the perfect crystal, and the semilocal search for the defect's structures."]}}